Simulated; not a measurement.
{"formula": "C12H9NO3S2", "space_group": "P-1", "property": "effective masses", "method": {"name": "r²SCAN+rVV10 without spin–orbit coupling or phonons, as the bare bands' conductivity masses, averaged over each edge's carriers at 300 K", "program": "The DFT code and BoltzTraP2 26.3.1"}, "notes": ["A carrier's mass is the harmonic mean over directions.", "The distance to the next band is the least at one k-point, among the states within 0.1 eV of the edge.", "A density-of-states mass gives the effective density of states at 300 K, and can lie under the conductivity mass where a band isn't parabolic.", "Values are capped at 50 mₑ. A heavier mass is only rough, and the interpolation's noise can make it far too light.", "Coordinates of k are in the reciprocal axes of the conventional cell.", "The remaining notes are on the crystal's structure and ground state.", "In a crystal of molecules, the gap in r²SCAN+rVV10 was typically 35 to 45% narrower than by G₀W₀ in our tests."], "values": {"electron_mass_mₑ": 5.3, "electron_masses_by_direction_mₑ": {"at 15° from [110]": 2.8, "at 14° from [1−10]": 6.1, "at 8° from the normal to the ab plane": 22}, "electron_density_of_states_mass_mₑ": 4.8, "effective_density_of_conduction_states_at_300_K_per_cm3": 2.6e+20, "conduction_bottom_at": "Γ", "distance_to_the_next_conduction_band_eV": 0.33, "hole_mass_mₑ": 24, "hole_masses_by_direction_mₑ": {"at 6° from the normal to the ac plane": 12, "at 6° from c": 48, "at 7° from the normal to the bc plane": "over 50"}, "hole_density_of_states_mass_mₑ": 13, "effective_density_of_valence_states_at_300_K_per_cm3": 1.2e+21, "valence_top_at": "near k = (0.33, 0, 0.58)", "distance_to_the_next_valence_band_eV": 0.2}, "structure": {"cell": {"a": 7.349, "b": 7.839, "c": 10.159, "alpha": 81.2, "beta": 72.7, "gamma": 87.57}, "sites": [["C", "2i", -0.0065, 0.3263, 0.2743], ["C", "2i", 0.0323, 0.9624, 0.745], ["C", "2i", 0.0854, 0.8383, 0.66], ["C", "2i", 0.1113, 0.326, 0.1393], ["C", "2i", 0.188, 0.7287, 0.4524], ["C", "2i", 0.2034, 0.556, 0.5362], ["C", "2i", 0.2112, 0.4682, 0.0441], ["C", "2i", 0.3164, 0.4733, 0.9042], ["C", "2i", 0.3417, 0.3357, 0.8271], ["C", "2i", 0.3549, 0.759, 0.9303], ["C", "2i", 0.3976, 0.6397, 0.8407], ["C", "2i", 0.4279, 0.1693, 0.3543], ["H", "2i", 0.0519, 0.7401, 0.4285], ["H", "2i", 0.0797, 0.0947, 0.7249], ["H", "2i", 0.1947, 0.4521, 0.4786], ["H", "2i", 0.3047, 0.7474, 0.3561], ["H", "2i", 0.336, 0.5464, 0.5645], ["H", "2i", 0.3203, 0.1352, 0.3082], ["H", "2i", 0.365, 0.1732, 0.465], ["H", "2i", 0.3926, 0.894, 0.9095], ["H", "2i", 0.457, 0.925, 0.6611], ["O", "2i", 0.0452, 0.5305, 0.6634], ["O", "2i", 0.2029, 0.8658, 0.5278], ["O", "2i", 0.5002, 0.6601, 0.7058], ["N", "2i", 0.3669, 0.2264, 0.7583], ["S", "2i", 0.1174, 0.1191, 0.096], ["S", "2i", 0.2155, 0.6694, 0.0924]], "relaxed_in": "r²SCAN+rVV10", "starting_structure": "a measured one from the Crystallography Open Database"}, "ground_state": {"method": "r²SCAN+rVV10", "program": "dft", "energy_above_hull_meV_per_atom": 326, "magnetic_order": "none"}, "notes_on_the_results": {"notes": ["Holes, whose edge lies at a point near k = (0.33, 0, 0.58): 11.6 mₑ at 6° from the normal to the ac plane, 47.7 at 6° from c and 58 at 7° from the normal to the bc plane, with a harmonic mean of 24.1. Their density-of-states mass, with all bands and valleys, is 12.9 mₑ. At the edge's own wavevector, the next band lies 0.29 eV lower. Among the states within 0.1 eV of the edge, that vertical distance falls to about 0.20 eV.", "The remaining notes are on the crystal's structure and ground state.", "Its volume ends 7% smaller than in the measured structure from which it began. The calculation leaves out thermal and zero-point expansion."], "on_the_method": {"known_error": "We have no test on crystals of molecules or on bands as narrow as its electrons' and holes', whose masses depend strongly on the functional, and whose real carriers often hop as small polarons."}}, "run_times": {"this_property": ["r²SCAN+rVV10 single point with band energies, 5 runs (54 atoms, 18 k-points): from 8 s (bands at 1 k-point) to 50 s (bands at 320 k-points) on 16 vCPUs, summing to 2.5 min.", "BoltzTraP2, band interpolation and Boltzmann transport (54 atoms, 4 bands, 325 irreducible k-points): 3 s on 4 vCPUs (Intel Xeon).", "Together these used 39 vCPU-minutes."]}}